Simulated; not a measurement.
{"reaction": "V(NEt2)4 → V(NEt2)3 + NEt2", "what": "Loss of NEt2 from tetrakis(diethylamido)vanadium as a radical, in the gas", "ligands": {"NEt2": "diethylamido"}, "about": "Each species is calculated as one uncharged molecule in vacuum, in its lowest form found, whatever its form in a real solid, liquid or vapour. Molecules are chosen to fill series, and some have never been made.", "series": ["Loss of NEt2 from M(NEt2)4 as a radical, in the gas", "Loss of X from VX4 as a radical, in the gas"], "method": {"program": "The DFT code, in Gaussian basis sets, with all electrons and scalar relativity (X2C).", "structures": "Shapes, conformers and spins were searched with the learned potential OrbMol-v2. The lowest few of each spin were then relaxed in PBE0-D3(BJ), which also gave the harmonic vibrations. That used x2c-TZVPPall on C and H, and the energies' basis on other atoms.", "energies": "Single points on those structures, each with a search for lower electronic states, in x2c-TZVPPall (quadruple zeta from K on) with added diffuse functions, and with no counterpoise correction. Open shells are unrestricted, and so is a singlet where that lowers it. Each species has the spin that is lowest in ωB97M-V, which is the main method. ωB97M(2) is a double hybrid. Its second-order term can fail badly for a partly filled d shell, above all in the first row.", "thermal_terms": "An ideal gas at 1 bar, of rigid rotors with PBE0-D3(BJ)'s unscaled harmonic vibrations. The entropy of modes under about 100 cm⁻¹ is damped by Grimme's formula. Only one conformer counts, so entropies and free energies of floppy molecules are rough. All the methods share these terms, and the spin–orbit shift.", "charges_and_bond_orders": "Intrinsic charges and spin populations come from the DFT code's own form of intrinsic atomic orbitals, and bond orders are Wiberg–Mayer indices in similar orbitals.", "spin_orbit_coupling": "Only degenerate radicals' first-order lowering is counted, from their PBE0 orbitals, or for a free atom from the DFT code's built-in PBE atom."}, "check_against_measurements": "This reaction counts as unchecked, as the check had too few cases like it. On 30 measured transition metals' bond enthalpies (nearly all to F, Cl or methyl, and none of them to Zr or Hf), ωB97M-V is off by a mean of 18 kJ/mol (4.8%), and passes the marks that were set beforehand.", "check_of_the_search": "Of 139 random reactions that were searched again, with 2.5 times the effort and other random starts, 0 of 263 species and 2 of 32 saddles came out over 4 kJ/mol lower. The largest fall in a barrier was 41 kJ/mol (13%). The reaction enthalpies moved by a mean of 0.1 kJ/mol (0.04%). That leaves out 1 whose repeat hadn't ended.", "products_less_reactants": {"enthalpy_at_298_K_kJ_per_mol": {"ωB97M-V": 268.5, "PBE0-D3(BJ)": 270.1, "r²SCAN-D4": 287.1, "ωB97M(2)": 308.9}, "agreement": "The 4 values agree on its sign. They span 40 kJ/mol, or 15% of ωB97M-V's.", "its_parts_kJ_per_mol": {"ωB97M-V electronic energy": 284.9, "spin–orbit shift": 0.0, "PBE0-D3(BJ) zero-point energy": -18.4, "heating to 298 K": 2.0}, "PBE0-D3(BJ)_entropy_at_298_K_J_per_mol_K": 213, "ωB97M-V_Gibbs_energy_at_1_bar_kJ_per_mol": {"298 K": 205, "500 K": 160, "700 K": 116}, "D3(BJ)_dispersion's_part_of_PBE0's_value_kJ_per_mol": 34.8}, "the_broken_bond_in_PBE0-D3(BJ)": {"ligand": "NEt2", "distances_Å": {"V–N": 1.863}, "bond_order": 0.93, "relaxed_force_constant_N_per_m": 311, "ligand's_intrinsic_charge_e": -0.33, "ligand's_Bader_charge_e": -0.49, "electronic_energy_to_part_the_unrelaxed_fragments_kJ_per_mol": 329, "their_relaxation_afterwards_kJ_per_mol": {"the rest": -25, "the ligand": -17}}, "ceilings_on_the_rate": {"method": "A rough ceiling, as no path was searched: the equilibrium constant, times the rate at which the two products would rejoin if every collision of hard spheres 5 Å across did so, and at most kT/h. A barrier to rejoining, a change of spin or the need to line up makes the real rate lower, perhaps by powers of ten. It's the forward rate alone, in the high-pressure limit, so a small molecule at a reactor's pressure can be far slower, and a surface far faster. The rates aren't checked against measurements, and an error of 10 kJ/mol changes one 8-fold at 300 °C. The methods share their entropies, whose error can be tenfold too, and isn't in the spread.", "200 °C": {"log10_of_the_rate_per_s": {"ωB97M-V": -8.7, "PBE0-D3(BJ)": -8.8, "r²SCAN-D4": -10.7, "ωB97M(2)": -13.1}, "spread_across_methods_in_powers_of_ten": 4.5, "in_ωB97M-V": {"set_by": "the products' parting", "ΔH_kJ_per_mol": 267, "log10_of_the_prefactor_of_exp(−ΔH/RT)_per_s": 20.8}}, "300 °C": {"log10_of_the_rate_per_s": {"ωB97M-V": -3.5, "PBE0-D3(BJ)": -3.6, "r²SCAN-D4": -5.2, "ωB97M(2)": -7.2}, "spread_across_methods_in_powers_of_ten": 3.7, "in_ωB97M-V": {"set_by": "the products' parting", "ΔH_kJ_per_mol": 266, "log10_of_the_prefactor_of_exp(−ΔH/RT)_per_s": 20.7}}, "400 °C": {"log10_of_the_rate_per_s": {"ωB97M-V": 0.2, "PBE0-D3(BJ)": 0.0, "r²SCAN-D4": -1.3, "ωB97M(2)": -3.0}, "spread_across_methods_in_powers_of_ten": 3.1, "in_ωB97M-V": {"set_by": "the products' parting", "ΔH_kJ_per_mol": 265, "log10_of_the_prefactor_of_exp(−ΔH/RT)_per_s": 20.7}}}, "species": [{"species": "V(NEt2)4", "name": "tetrakis(diethylamido)vanadium", "formula": "C16H40N4V", "spin": "doublet", "⟨S²⟩_in_ωB97M-V": 0.765, "starts_relaxed": {"by the learned potential": 96, "by DFT, until clearly higher": 2}, "in_PBE0-D3(BJ)": {"bonds_to_the_centre": [{"ligand": "NEt2", "count": 4, "distances_Å": {"V–N": 1.863}, "bond_order": 0.93, "relaxed_force_constant_N_per_m": 311, "ligand's_intrinsic_charge_e": -0.33}], "angles_degrees": {"N–V–N": [109, 111]}, "centre's_charge_e": {"intrinsic": 1.28, "Bader": 1.95}, "centre's_intrinsic_spin_population": 1.17, "dipole_moment_D": 0.05, "highest_filled_level_eV": -5.58, "orbital_gap_eV": 4.99, "zero_point_energy_kJ_per_mol": 1460.7, "entropy_at_298_K_J_per_mol_K": 792, "strongest_harmonic_infrared_bands_[cm⁻¹,km/mol]": [[1043, 311], [1397, 184], [2987, 290], [3048, 253], [3124, 386]], "atoms_Å": "V 0.000 0.000 0.000; C 3.569 -0.711 -1.139; C 2.658 -1.115 0.011; N 1.791 -0.064 0.508; C 2.470 1.081 1.078; C 3.211 0.774 2.372; H 2.981 -0.334 -1.977; H 4.280 0.065 -0.848; H 4.146 -1.572 -1.483; H 2.023 -1.939 -0.323; H 3.268 -1.522 0.830; H 3.175 1.524 0.360; H 1.719 1.850 1.271; H 2.532 0.352 3.115; H 4.024 0.063 2.217; H 3.647 1.686 2.786; C 0.079 -4.061 0.378; C -0.248 -2.716 1.011; N -0.704 -1.722 0.061; C -1.936 -2.044 -0.631; C -3.095 -2.446 0.270; H 0.478 -4.748 1.127; H 0.822 -3.947 -0.414; H -0.806 -4.528 -0.061; H -0.988 -2.868 1.809; H 0.645 -2.324 1.503; H -1.766 -2.845 -1.366; H -2.226 -1.166 -1.215; H -3.254 -1.703 1.053; H -2.922 -3.409 0.753; H -4.014 -2.531 -0.314; C -0.471 2.332 3.291; C -0.725 1.012 2.576; N -0.926 1.140 1.147; C -2.067 1.937 0.746; C -3.413 1.466 1.276; H 0.376 2.859 2.848; H -1.339 2.992 3.243; H -0.250 2.155 4.345; H -1.578 0.507 3.051; H 0.134 0.353 2.733; H -2.103 1.940 -0.346; H -1.917 2.984 1.046; H -3.461 1.500 2.366; H -4.212 2.105 0.893; H -3.618 0.442 0.961; C 1.448 2.414 -2.581; C 0.092 2.064 -1.984; N -0.125 0.652 -1.737; C -0.057 -0.203 -2.903; C -1.162 0.056 -3.917; H 2.253 2.045 -1.944; H 1.551 3.497 -2.672; H 1.581 1.988 -3.577; H -0.013 2.588 -1.030; H -0.701 2.464 -2.631; H -0.121 -1.239 -2.562; H 0.917 -0.113 -3.406; H -1.102 -0.662 -4.737; H -1.090 1.056 -4.350; H -2.144 -0.037 -3.449"}}, {"species": "V(NEt2)3", "name": "tris(diethylamido)vanadium", "formula": "C12H30N3V", "spin": "triplet", "⟨S²⟩_in_ωB97M-V": 2.024, "spins_tried": ["singlet", "triplet"], "electronic_energies_of_other_low_spins_over_this_one_kJ_per_mol": {"broken-symmetry singlet (a mixture of spins, with ⟨S²⟩ = 1.00 in ωB97M-V)": {"ωB97M-V": 42.4, "PBE0-D3(BJ)": 40.1, "r²SCAN-D4": 34.9, "ωB97M(2)": 39.0}}, "starts_relaxed": {"by the learned potential": 106, "by DFT, until clearly higher": 4}, "in_PBE0-D3(BJ)": {"bonds_to_the_centre": [{"ligand": "NEt2", "count": 3, "distances_Å": {"V–N": 1.892}, "bond_order": 0.86, "relaxed_force_constant_N_per_m": 274, "ligand's_intrinsic_charge_e": -0.39}], "angles_degrees": {"N–V–N": [117, 118, 121]}, "centre's_charge_e": {"intrinsic": 1.15, "Bader": 1.66}, "centre's_intrinsic_spin_population": 2.2, "dipole_moment_D": 0.68, "highest_filled_level_eV": -5.37, "orbital_gap_eV": 4.38, "zero_point_energy_kJ_per_mol": 1089.8, "entropy_at_298_K_J_per_mol_K": 668, "strongest_harmonic_infrared_bands_[cm⁻¹,km/mol]": [[1183, 172], [1221, 255], [2949, 384], [2961, 250], [3124, 198]], "atoms_Å": "V 0.000 0.000 0.000; C -1.921 -0.355 2.324; C -2.708 0.055 1.097; N -1.862 0.336 -0.038; C -2.663 0.676 -1.191; C -1.867 1.115 -2.402; H -1.355 -1.272 2.137; H -1.226 0.435 2.625; H -2.583 -0.548 3.170; H -3.427 -0.744 0.849; H -3.318 0.940 1.338; H -3.304 -0.178 -1.469; H -3.362 1.485 -0.919; H -2.540 1.325 -3.235; H -1.166 0.343 -2.725; H -1.294 2.019 -2.195; C -0.328 -2.341 -2.188; C 0.355 -2.837 -0.933; N 0.575 -1.801 0.044; C 1.212 -2.332 1.228; C 1.703 -1.262 2.186; H -1.313 -1.929 -1.960; H -0.458 -3.156 -2.903; H 0.264 -1.561 -2.673; H -0.248 -3.649 -0.494; H 1.318 -3.300 -1.204; H 2.077 -2.943 0.925; H 0.539 -3.024 1.764; H 2.208 -1.719 3.040; H 0.885 -0.658 2.588; H 2.410 -0.589 1.696; C 0.036 3.299 0.124; C 1.046 2.700 -0.836; N 1.220 1.274 -0.664; C 2.508 0.806 -1.144; C 2.669 0.890 -2.656; H -0.946 2.837 0.007; H 0.354 3.144 1.158; H -0.065 4.372 -0.047; H 0.752 2.943 -1.868; H 2.017 3.194 -0.680; H 3.311 1.388 -0.664; H 2.640 -0.233 -0.834; H 3.641 0.497 -2.961; H 1.891 0.307 -3.153; H 2.598 1.919 -3.013"}}, {"species": "NEt2", "name": "diethylaminyl radical", "formula": "C4H10N", "smiles": "CC[N]CC", "spin": "doublet", "⟨S²⟩_in_ωB97M-V": 0.754}], "run_times": ["search over shapes, conformers and spins, with the learned potential OrbMol-v2, 3 runs (15 to 61 atoms): 29 to 2,067 s each on 4 vCPUs (AMD EPYC).", "PBE0-D3(BJ) relaxations and vibrations, in the DFT code (61 atoms): 2,121 s on 32 vCPUs (AMD EPYC).", "single points in four functionals, with PBE0's charges and bond orders, in the DFT code (61 atoms): 965 s on 32 vCPUs (AMD EPYC).", "PBE0-D3(BJ) relaxations and vibrations, in the DFT code (46 atoms): 6,728 s on 16 vCPUs (AMD EPYC).", "single points in four functionals, with PBE0's charges and bond orders, in the DFT code, 2 runs (46 atoms): 989 to 1,601 s each on 16 vCPUs (AMD EPYC).", "PBE0-D3(BJ) relaxations and vibrations, in the DFT code (15 atoms): 48 s on 4 vCPUs (AMD EPYC).", "single points in four functionals, with PBE0's charges and bond orders, in the DFT code (15 atoms): 64 s on 4 vCPUs (AMD EPYC).", "PBE0-D3(BJ) single points of the two unrelaxed fragments, in the DFT code (46 atoms): 42 s on 16 vCPUs (AMD EPYC)."]}